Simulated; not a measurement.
{"formula": "Nb5C2", "space_group": "C2/c", "property": "orbital make-up of the electronic states", "method": {"name": "r²SCAN, with Löwdin's projections of the states", "program": "our DFT code", "known_error": "In our tests on 61 crystals, our DFT code and VASP agreed within 0.05 eV on a centre and 1 point on a share nine times in ten, but another choice of orbitals often changes a share by 10 to 60% of itself, and typically moves a centre by 0.1 eV, or by 0.3 for an early metal's d and 0.7 for a metal's p."}, "notes": ["Our DFT code projects the states on free atoms' orbitals, made orthogonal by Löwdin's method, and our own script averages over energy, so counts and shares are approximate.", "A shell's centre is the mean energy of the middle 80% of its filled states, over all its element's atoms, and its marks are the means around their 10% and 90% points. Its count includes its share of the bonds, so a formally empty shell has one too.", "Energies are from the Fermi level, and states are counted down to −17 eV. A shell may have gaps between its marks, so its centre is a mean and needn't be a level. Weight in a distant band can pull a mark far out, and the centre too.", "Densities of states are of both spins, and are converged to about 5%, except beside narrow peaks and in dips. Those at the Fermi level are averaged over about 0.1 eV, so beside a steep edge they take in its tail.", "The rest of the states lies in shells that aren't named, such as most elements' outer s, or in no orbital, as between the atoms. Most metals' empty p shells aren't projected on, so their neighbours' counts and shares take in part of that weight."], "structure": {"cell": {"a": 13.884, "b": 5.477, "c": 5.715, "beta": 107.59}, "sites": [["Nb", "4e", 0, 0.1027, 0.25], ["Nb", "8f", 0.1019, 0.4039, 0.9187], ["Nb", "8f", 0.2005, 0.094, 0.6536], ["C", "8f", 0.1501, 0.2517, 0.2888]], "relaxed_in": "r²SCAN", "starting_structure": "a calculated one from the Alexandria database"}, "values": {"filled_shells": {"Nb 4d": {"electrons_per_atom": 4.0, "centre_eV": -2.26, "lower_mark_eV": -6.0, "upper_mark_eV": -0.4}, "C 2p": {"electrons_per_atom": 3.2, "centre_eV": -3.98, "lower_mark_eV": -5.4, "upper_mark_eV": -1.9}}, "states_at_the_fermi_level_per_eV_per_atom": 0.55, "mean_states_per_eV_per_atom_in_ranges_from_the_fermi_level": {"−1.5 to 0 eV": 0.85, "−0.3 to 0 eV": 0.75, "0 to 0.3 eV": 0.39, "0 to 1.5 eV": 0.52}, "shares_at_the_fermi_level_percent": {"Nb 4d": 86, "C 2p": 5, "the rest": 9}, "states_at_the_fermi_level_per_eV_per_atom_of_its_element": {"Nb 4d": 0.66, "C 2p": 0.1}}, "ground_state": {"method": "r²SCAN", "program": "our DFT code", "energy_above_hull_meV_per_atom": 89, "magnetic_order": "none"}, "notes_on_the_results": {"notes": ["Within 1.5 eV of the Fermi level the density of states, per eV and atom and averaged over about 0.1 eV, is highest (1.01) at −1.05 eV. It stays above half of that from −2.93 to +0.03 eV, which reaches beyond those 1.5 eV. Within 1.5 eV of the Fermi level it is lowest (0.32) at +0.25 eV."]}, "run_times": {"this_property": ["Our DFT code, r²SCAN single point with density of states (14 atoms, 7×7×7 k-mesh, 2,028-point k-mesh for the density of states): 59 s on 16 vCPUs (AMD EPYC)."]}}